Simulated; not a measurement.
{"guest": "O", "face": "hexagonal MoSi₂(10-11)", "about": "O on the face and between the atoms under it. That bears on whether it gathers at the face of a growing film of MoSi2, or is buried in it. The face was cut from the crystal with a = 4.61, c = 6.60 Å, with Si outermost.", "coverage": "4 O atoms in the cell, or 5.6 on each nm². One goes under the face while the others stay on their sites.", "method": "Plane-wave PAW DFT in VASP 6.6.1, with its usual datasets at 450 eV. rev-vdW-DF2 made the structures, from the proposals of the learned potential PET-MAD. RPBE, BEEF-vdW and r²SCAN+rVV10 are single points on those, with all lengths scaled to each one's own lattice. The face is an ideal one, in a small cell with no other defect, and energies are electronic unless they say otherwise. The slab is Mo18Si40, 10.2 Å thick with its lowest 18 atoms held, in a cell of 0.71 nm² by 23.8 Å. Its k-mesh is 3×3 for structures and 4×4 shifted for energies, which are extrapolated from a Gaussian smearing of 0.2 eV, and have a dipole correction. The slab's runs have no spin, and each state was tested for a magnet from one start in rev-vdW-DF2. Against rev-vdW-DF2's, lengths are +0.5% in RPBE, +0.0% in BEEF-vdW, -0.5% in r²SCAN+rVV10. A depth is measured from the surface that a ball of radius 4 Å traces as it rolls over the film's nuclei. An atom is on the face where that is negative, shallow down to 2.15 Å, and deep from there to 4.3 Å.", "search": "PET-MAD relaxed 64 layers on the lone atom's sites, and DFT 3 of them. The layer is the lowest whose atoms all stay apart and on the face. The atom that goes under is PET-MAD's most weakly bound, among those whose removal moves no other by over 0.9 Å, if there are any. PET-MAD relaxed 480 starts of that atom, on the face and under it, and found 123 minima that leave the other atoms on their sites. DFT relaxed the lowest few of each zone, and also started in up to three shallow holes where PET-MAD has no minimum. A zone's state is the lowest that ended there. Any structure in which whole planes of the film had slid was set aside, even if lower, since these values are for the unfaulted film. PET-MAD then tried 96 bands between near minima, and 48 pushes of the atom. A top is the highest saddle that DFT converged on the lowest route that was found between two states, and was followed down on both sides. A route may begin at any site on the face whose depth is less than −0.8 Å, since moves along the face are taken to be easier. A lower state or route may exist, and a hop this near the face needn't have the bulk's barrier. Last, as a test, each buried state with a film atom over 0.6 Å off its clean site was shaken at random, by about 0.08 Å an atom, and relaxed again. One such shake can miss an unstable state.", "known_errors": ["Our check against measurements, mostly quoted ones, had only lone atoms in pure metals, with no halogen and only two on a lattice site. It added the interstitials' zero-point energies. For the deepest H's energy against the enthalpy of solution in the bulk, in 14 cases (H), rev-vdW-DF2 was off by a mean 0.11 eV (24% of their mean size), and by 21% in the changes between them, which met our mark. The first figure is 42% in RPBE, 52% in BEEF-vdW and 23% in r²SCAN+rVV10. For the face's state against the deepest, beside the enthalpy of segregation, in 15 cases (C, S, Si and H), rev-vdW-DF2 was off by a mean 0.29 eV (23% of their mean size), and by 56% in the changes between them, which missed our mark. The first figure is 25% in RPBE, 25% in BEEF-vdW and 30% in r²SCAN+rVV10. Those on a lattice site were off by 0.70 eV (50%) and 0.75 eV (79%), against measurements that we had marked beforehand as weak.", "For the barriers against measured ones, most of which are of diffusion in the bulk and were set beside the inner hop's, in 15 cases (C, H, N and O), rev-vdW-DF2 was off by a mean 0.24 eV (18% of their mean size), and by 34% in the changes between them, which missed our mark. The first figure is 17% in RPBE, 19% in BEEF-vdW and 19% in r²SCAN+rVV10.", "In random samples, the differences between a case's states and tops moved by a mean 0.01 eV (1% of their mean size) and at most 0.10 eV, in 174 cases, with two more k-points each way in rev-vdW-DF2. Lone atoms' formation energies then moved by a mean 0.01 eV (1% of their mean size) and at most 0.14 eV, in 171 cases. The Bader charges' grid wasn't tested.", "Our DFT code, a second code with its own datasets, differed on the energies between states and tops by a mean 0.02 eV (1% of their mean size) and at most 0.14 eV, in 122 cases, and in r²SCAN+rVV10 by a mean 0.02 eV (1% of their mean size) and at most 0.15 eV, in 122 cases. It didn't repeat the formation energies.", "On lattice sites, a larger slab moved those differences in rev-vdW-DF2 by a mean 0.11 eV (13% of their mean size) and at most 0.53 eV, in 18 cases, and the formation energies by a mean 0.09 eV (5% of their mean size) and at most 0.59 eV, in 20 cases.", "Between the atoms, a larger slab moved those differences in rev-vdW-DF2 by a mean 0.08 eV (4% of their mean size) and at most 0.37 eV, in 9 cases, and the formation energies by a mean 0.05 eV (4% of their mean size) and at most 0.20 eV, in 9 cases.", "With three times the starts, on the same potential, 1 of 119 states and 1 of 15 tops were new or over 0.05 eV lower."], "states": {"on the face": {"mean_formation_energy_eV": {"from": "H2O less H2, in the gas", "rev-vdW-DF2": -1.2, "RPBE": -0.84, "BEEF-vdW": -1.11, "r²SCAN+rVV10": -1.31, "range": "0.47 eV, 42% of their mean size", "signs": "agree"}, "in_rev-vdW-DF2": {"depth_Å": -1.05, "height_over_the_clean_face's_outermost_atoms_Å": 0.54, "nearest_neighbours_Å": {"Si": [1.72, 1.75]}, "nearest_other_guest_Å": 2.57, "bader_charge_e": -1.51, "largest_move_of_a_film_atom_Å": 0.64, "strain_energy_of_the_film_without_its_guests_on_the_structures_mesh_eV": 1.4, "wavenumbers_cm-1": "379 454 627", "it_and_its_neighbours_Å": "O 0.00 0.00 0.54; Si -1.58 0.60 0.22; Si 1.45 0.55 -0.27; O -1.36 2.18 0.59; O 2.65 0.52 0.95; O -2.76 -0.09 1.20"}}, "shallow": {"energy_over_that_on_the_face_eV": {"rev-vdW-DF2": 1.87, "RPBE": 2.15, "BEEF-vdW": 2.04, "r²SCAN+rVV10": 1.99, "range": "0.28 eV, 14% of their mean size", "signs": "agree"}, "in_rev-vdW-DF2": {"depth_Å": 0.91, "height_over_the_clean_face's_outermost_atoms_Å": -1.21, "nearest_neighbours_Å": {"Si": [1.78, 1.79], "Mo": [2.17, 2.22]}, "nearest_other_guest_Å": 2.59, "bader_charge_e": -1.53, "largest_move_of_a_film_atom_Å": 1.11, "strain_energy_of_the_film_without_its_guests_on_the_structures_mesh_eV": 2.54, "wavenumbers_cm-1": "359 420 520", "it_and_its_neighbours_Å": "O 0.00 0.00 -1.21; Si -0.65 0.61 -2.75; Si -0.21 -0.69 0.43; Mo -0.52 -2.05 -1.69; Mo 1.91 -0.04 -2.35; O 3.71 1.24 0.62; O -1.49 0.22 1.03; O 1.29 -0.21 1.03"}}, "deep": {"energy_over_that_on_the_face_eV": {"rev-vdW-DF2": 3.19, "RPBE": 3.42, "BEEF-vdW": 3.46, "r²SCAN+rVV10": 3.58, "range": "0.39 eV, 11% of their mean size", "signs": "agree"}, "in_rev-vdW-DF2": {"depth_Å": 2.87, "height_over_the_clean_face's_outermost_atoms_Å": -3.36, "nearest_neighbours_Å": {"Si": [1.69, 1.71], "Mo": [2.05]}, "nearest_other_guest_Å": 4.49, "bader_charge_e": -1.64, "largest_move_of_a_film_atom_Å": 1.03, "strain_energy_of_the_film_without_its_guests_on_the_structures_mesh_eV": 2.92, "wavenumbers_cm-1": "304 625 691", "it_and_its_neighbours_Å": "O 0.00 0.00 -3.36; Si -0.88 -1.44 -3.29; Si 1.04 0.52 -2.11; Mo -0.83 1.37 -4.64; O -3.25 1.64 0.55; O 0.45 0.27 1.10; O 3.12 -0.33 1.29"}}}, "barriers": {"rates": "By transition-state theory for one atom, at kT/h over the highest in free energy of the top and the two states, with no tunnelling or count of equivalent paths. Only that atom vibrates, harmonically and as in rev-vdW-DF2, with modes under 50 cm⁻¹ raised to that. At a top it has the two modes across its own motion.", "°C": [200, 300, 400], "from the face to the shallow state": {"route": "PET-MAD's route has 5 saddles, of which DFT tried the highest 2. DFT tried the tops of 2 routes.", "inward": {"barrier_eV": {"rev-vdW-DF2": 2.03, "RPBE": 2.15, "BEEF-vdW": 2.11, "r²SCAN+rVV10": 2.11, "range": "0.12 eV, 6% of their mean size"}, "rev-vdW-DF2_zero_point_change_to_the_top_eV": -0.04, "rev-vdW-DF2_prefactor_at_300_°C_per_s": "9.3e+12", "log10_rate_constant_per_s": {"rev-vdW-DF2": [-8.3, -4.5, -1.9], "RPBE": [-9.8, -5.7, -2.8], "BEEF-vdW": [-9.2, -5.3, -2.5], "r²SCAN+rVV10": [-9.1, -5.2, -2.5], "range": [1.5, 1.2, 0.9]}}, "outward": {"no_single_barrier_or_rate": "On PET-MAD the route passes a minimum 1.9 eV under this state, at a depth of -1.1 Å, from which it has to climb 0.8 eV. If it is that deep, it would hold the atom, and the top's height wouldn't give the time that this way takes.", "top_over_this_state_eV": {"rev-vdW-DF2": 0.16, "RPBE": 0.0, "BEEF-vdW": 0.08, "r²SCAN+rVV10": 0.12, "range": "0.16 eV, of values near zero"}}, "top_in_rev-vdW-DF2": {"depth_Å": 0.82, "height_over_the_clean_face's_outermost_atoms_Å": -1.16, "nearest_neighbours_Å": {"Si": [1.79, 1.8], "Mo": [2.19]}, "nearest_other_guest_Å": 2.63, "bader_charge_e": -1.53, "largest_move_of_a_film_atom_Å": 1.17, "strain_energy_of_the_film_without_its_guests_on_the_structures_mesh_eV": 2.9, "wavenumbers_cm-1": "356 501", "it_and_its_neighbours_Å": "O 0.00 0.00 -1.16; Si -0.17 -0.80 0.43; Si -0.64 0.59 -2.74; Mo -0.51 -2.06 -1.70; O 3.84 0.76 1.00; O -1.43 0.09 1.11; O 1.30 -0.36 1.10"}, "minima_on_its_two_sides_in_rev-vdW-DF2": {"outer": {"is": "with one of the film's atoms moved by over 1.5 Å", "depth_Å": 0.7, "eV_against_the_top_on_the_structures_mesh": -0.07}, "inner": {"is": "shallow", "depth_Å": 0.91, "eV_against_the_top_on_the_structures_mesh": -0.16}}}, "from the shallow state to the deep state": {"route": "PET-MAD's route has 7 saddles, of which DFT tried the highest 2. DFT tried the tops of 3 routes.", "inward": {"no_single_barrier_or_rate": "On PET-MAD the route passes a minimum 0.5 eV under this state, at a depth of 0.6 Å, from which it has to climb 2.4 eV. If it is that deep, it would hold the atom, and the top's height wouldn't give the time that this way takes.", "top_over_this_state_eV": {"rev-vdW-DF2": 1.56, "RPBE": 1.55, "BEEF-vdW": 1.68, "r²SCAN+rVV10": 1.86, "range": "0.31 eV, 19% of their mean size"}}, "outward": {"no_single_barrier_or_rate": "On PET-MAD the route passes a minimum 2.2 eV under this state, at a depth of 0.6 Å, from which it has to climb 0.5 eV. If it is that deep, it would hold the atom, and the top's height wouldn't give the time that this way takes.", "top_over_this_state_eV": {"rev-vdW-DF2": 0.23, "RPBE": 0.29, "BEEF-vdW": 0.26, "r²SCAN+rVV10": 0.26, "range": "0.06 eV, 23% of their mean size"}}, "top_in_rev-vdW-DF2": {"depth_Å": 3.0, "height_over_the_clean_face's_outermost_atoms_Å": -3.34, "nearest_neighbours_Å": {"Si": [1.7, 1.71], "Mo": [2.05]}, "nearest_other_guest_Å": 4.53, "bader_charge_e": -1.63, "largest_move_of_a_film_atom_Å": 1.15, "strain_energy_of_the_film_without_its_guests_on_the_structures_mesh_eV": 3.24, "wavenumbers_cm-1": "490 634", "it_and_its_neighbours_Å": "O 0.00 0.00 -3.34; Si -0.91 -1.43 -3.27; Si 0.92 0.43 -1.96; Mo -0.86 1.35 -4.62; O -3.05 1.48 0.55; O 0.14 0.30 1.18; O 2.84 -0.13 1.19"}, "minima_on_its_two_sides_in_rev-vdW-DF2": {"outer": {"is": "deep", "depth_Å": 3.04, "eV_against_the_top_on_the_structures_mesh": -0.18}, "inner": {"is": "deep", "depth_Å": 2.87, "eV_against_the_top_on_the_structures_mesh": -0.23}}}}, "doubts": ["Some of these results are doubtful; see the notes after them."], "notes_on_the_results": {"doubts": ["The top before the shallow state is mainly a motion of other atoms than the one that goes in, so its prefactors are rough.", "The top before the deep state is mainly a motion of other atoms than the one that goes in, so its prefactors are rough."]}, "run_times": ["rev-vdW-DF2 single points on a crystal at several volumes in VASP (9 atoms): 502 s on 16 vCPUs (Intel Xeon).", "RPBE single points on a crystal at several volumes in VASP (9 atoms): 166 s on 16 vCPUs (Intel Xeon).", "BEEF-vdW single points on a crystal at several volumes in VASP (9 atoms): 733 s on 16 vCPUs (AMD EPYC).", "r²SCAN+rVV10 single points on a crystal at several volumes in VASP (9 atoms): 584 s on 16 vCPUs (AMD EPYC).", "a search with the learned potential PET-MAD, 9 runs (58 to 62 atoms): 23 to 5,392 s each on 16 vCPUs (AMD EPYC, Intel Xeon).", "rev-vdW-DF2 relaxation of a slab in VASP, with the learned potential PET-MAD choosing the steps, 18 runs (58 to 62 atoms): 340 to 1,940 s each on 16 vCPUs (AMD EPYC, Intel Xeon).", "rev-vdW-DF2 single point on a slab in VASP, with Bader's charges by critic2, 9 runs (58 to 62 atoms): 423 to 642 s each on 16 vCPUs (AMD EPYC, Intel Xeon).", "RPBE, BEEF-vdW and r²SCAN+rVV10 single points on a slab in VASP, 6 runs (58 to 62 atoms): 1,697 to 3,055 s each on 16 vCPUs (AMD EPYC, Intel Xeon).", "rev-vdW-DF2 test for spin in VASP (58 atoms): 1,044 s on 16 vCPUs (AMD EPYC).", "rev-vdW-DF2 test for spin, force constants of a guest, and single point without it in VASP, 5 runs (62 atoms): 1,398 to 4,586 s each on 16 vCPUs (AMD EPYC).", "rev-vdW-DF2 search for a saddle in VASP, with the learned potential PET-MAD choosing the steps, 7 runs (62 atoms): 870 to 2,140 s each on 16 vCPUs (AMD EPYC, Intel Xeon).", "rev-vdW-DF2 relaxations from a saddle's two sides in VASP, with the learned potential PET-MAD choosing the steps, 2 runs (62 atoms): 1,631 to 2,003 s each on 16 vCPUs (AMD EPYC).", "rev-vdW-DF2 band between two minima in VASP, with the learned potential PET-MAD choosing the steps (62 atoms): 13,409 s on 32 vCPUs (AMD EPYC).", "rev-vdW-DF2 relaxation of a molecule, and its single points in four functionals, in VASP, 2 runs (2 to 3 atoms): 132 to 209 s each on 16 vCPUs (AMD EPYC)."]}